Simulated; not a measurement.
{"series": "Nb through openings in monolayer 1T-PtSe₂", "what_changes": "the opening", "about": "These values are gathered from the members' own records, and the series may have further members that aren't given here. A pair of members is compared in the methods that have both. The methods disagree on it if two put it in opposite orders, each by more than any stated margin, and it's otherwise too close to tell if one is within that margin. Signs are counted likewise. A percentage is null where the mean size is within the margin. Agreement between methods doesn't show that they're right.", "quantities": [{"quantity": "the barrier for one neutral atom to pass through, from where it lands on the upper face (0 where it falls into the opening; a low one can hide a deep trap, as it leaves out the energy to get away), in eV", "methods_and_checks": ["Plane-wave PAW DFT in our DFT code, on a neutral, free-standing sheet. r²SCAN+rVV10 (in TaS₂ and NbS₂, rev-vdW-DF2) relaxed the minima and paths, which the learned potential PET-MAD-S 1.6 proposed, and the other functionals are single points at its structures. The barriers are unchecked, as we found no measured one for a metal's passage through a known opening. Against related measurements, mostly on supported sheets or bulk crystals, r²SCAN+rVV10 missed two of our marks. Taking a top under the free atom's energy plus 0.3 eV as passable, it gave 4 of 5 reported outcomes (3 of them inferred with DFT's help), but not the only one that was blocked, Au at bilayer silica. For K on graphene it gave a binding 46% (0.46 eV) stronger, and a height just over 7% lower, than those on graphite, against marks of 25% and 7%. It met our marks on 6 bond lengths in graphene's holes (1.2% off on average; 4 are EXAFS fits of N-doped carbon powders) and on adatoms' sites and magnetism (5 of 6 right, but not Co's site). The search can miss a lower path or minimum. A second one, with other random starts and twice the effort, moved 5 of 58 random cases' barriers by over 0.1 eV: one down by 0.4 eV (53%), and four up by 8 to 14%. Another learned potential led DFT to a barrier over 0.1 eV lower in 2 of 27 (by 4 to 5%), and to such a deeper minimum in 1 of 28 (by 7% of its binding). Cells about twice as large moved 10 barriers by 0.05 eV on average (1.5% of their mean, but 45% of the smallest), and their binding energies by up to 7%, though the cases that depend most on the k-mesh weren't among them. In 4 cases VASP, on the same structures, differed by up to 0.02 eV in the barrier (at most 8%) and up to 0.13 eV in the binding energy (29% of that one)."], "members": [{"member": "no defect", "note": "In its deepest minimum the guest has taken the site of one Pt, which it has pushed 1.9 Å away. That minimum still counts, as that atom keeps at least half of its bonds. The finer k-mesh moved r²SCAN+rVV10's barrier from 0.82 to 1.13 eV, so it probably depends on the cell's size too.", "r²SCAN+rVV10": 1.13, "HSE06+rVV10": 1.21, "rev-vdW-DF2": 0.92, "RPBE": 1.03}, {"member": "one Pt vacancy", "note": "From above the atom relaxes as far as it does from below, so no barrier was found on the way in. What holds it back is the depth of its minimum. Another drop stopped further out, at a height of 2.4 Å and 6.2 eV higher in r²SCAN+rVV10, and the hop in from there wasn't climbed. From below, another drop stopped further out, at a height of -1.2 Å and 5.0 eV higher in r²SCAN+rVV10, and the hop in from there wasn't climbed. The finer k-mesh moved r²SCAN+rVV10's binding energy from 10.68 to 10.99 eV, so it probably depends on the cell's size too.", "r²SCAN+rVV10": 0.0}, {"member": "one Se vacancy in the upper face", "note": "On the way from below the atom meets a trap, out of which it has to climb about 1.2 eV in r²SCAN+rVV10, more than the barrier from that side. In r²SCAN+rVV10 the cell's moment is 1 μB at the upper landing and 5 at the top, so the barrier assumes that the spin changes freely on the way.", "r²SCAN+rVV10": 3.23, "HSE06+rVV10": 3.29, "rev-vdW-DF2": 2.87, "RPBE": 2.66}, {"member": "two Se vacancies, one in each face and as close as they can be", "note": "A trap lies on the path, out of which the atom has to climb about 1.5 eV in r²SCAN+rVV10, more than the barrier from above. A negative barrier means that those single points put the top's structure under the landing's, so that they show no barrier at that structure. The finer k-mesh moved r²SCAN+rVV10's binding energy from 6.69 to 6.97 eV, so it probably depends on the cell's size too.", "r²SCAN+rVV10": 0.07, "HSE06+rVV10": 0.13, "rev-vdW-DF2": -0.04, "RPBE": -0.04}], "agreement": {"margin": 0.1, "all methods": {"on_each_member's_sign": {"agree": 2, "disagree": 0, "too_close_to_tell": 1}, "on_each_pair's_order": {"agree": 3, "disagree": 0}}, "HSE06+rVV10 against r²SCAN+rVV10": {"on_each_member's_sign": {"agree": 2, "disagree": 0, "too_close_to_tell": 1}, "on_each_pair's_order": {"agree": 3, "disagree": 0}, "mean_difference": 0.0667, "mean_absolute_difference_as_percent_of_the_mean_size": 4.5, "mean_absolute_difference_in_changes_between_members_as_percent_of_their_mean_size": 0.6}, "rev-vdW-DF2 against r²SCAN+rVV10": {"on_each_member's_sign": {"agree": 2, "disagree": 0, "too_close_to_tell": 1}, "on_each_pair's_order": {"agree": 3, "disagree": 0}, "mean_difference": -0.227, "mean_absolute_difference_as_percent_of_the_mean_size": 15.3, "mean_absolute_difference_in_changes_between_members_as_percent_of_their_mean_size": 7.9}, "RPBE against r²SCAN+rVV10": {"on_each_member's_sign": {"agree": 2, "disagree": 0, "too_close_to_tell": 1}, "on_each_pair's_order": {"agree": 3, "disagree": 0}, "mean_difference": -0.26, "mean_absolute_difference_as_percent_of_the_mean_size": 17.6, "mean_absolute_difference_in_changes_between_members_as_percent_of_their_mean_size": 14.9}}}, {"quantity": "the atom's binding energy in the deepest minimum that was found at the opening with the sheet's atoms in their places, from the free atom (positive where it binds), in eV", "methods_and_checks": ["Plane-wave PAW DFT in our DFT code, on a neutral, free-standing sheet. r²SCAN+rVV10 (in TaS₂ and NbS₂, rev-vdW-DF2) relaxed the minima and paths, which the learned potential PET-MAD-S 1.6 proposed, and the other functionals are single points at its structures. The barriers are unchecked, as we found no measured one for a metal's passage through a known opening. Against related measurements, mostly on supported sheets or bulk crystals, r²SCAN+rVV10 missed two of our marks. Taking a top under the free atom's energy plus 0.3 eV as passable, it gave 4 of 5 reported outcomes (3 of them inferred with DFT's help), but not the only one that was blocked, Au at bilayer silica. For K on graphene it gave a binding 46% (0.46 eV) stronger, and a height just over 7% lower, than those on graphite, against marks of 25% and 7%. It met our marks on 6 bond lengths in graphene's holes (1.2% off on average; 4 are EXAFS fits of N-doped carbon powders) and on adatoms' sites and magnetism (5 of 6 right, but not Co's site). The search can miss a lower path or minimum. A second one, with other random starts and twice the effort, moved 5 of 58 random cases' barriers by over 0.1 eV: one down by 0.4 eV (53%), and four up by 8 to 14%. Another learned potential led DFT to a barrier over 0.1 eV lower in 2 of 27 (by 4 to 5%), and to such a deeper minimum in 1 of 28 (by 7% of its binding). Cells about twice as large moved 10 barriers by 0.05 eV on average (1.5% of their mean, but 45% of the smallest), and their binding energies by up to 7%, though the cases that depend most on the k-mesh weren't among them. In 4 cases VASP, on the same structures, differed by up to 0.02 eV in the barrier (at most 8%) and up to 0.13 eV in the binding energy (29% of that one)."], "members": [{"member": "no defect", "note": "In its deepest minimum the guest has taken the site of one Pt, which it has pushed 1.9 Å away. That minimum still counts, as that atom keeps at least half of its bonds. The finer k-mesh moved r²SCAN+rVV10's barrier from 0.82 to 1.13 eV, so it probably depends on the cell's size too.", "r²SCAN+rVV10": 5.93, "HSE06+rVV10": 5.85, "rev-vdW-DF2": 6.4, "RPBE": 5.5}, {"member": "one Pt vacancy", "note": "The finer k-mesh moved r²SCAN+rVV10's binding energy from 10.68 to 10.99 eV, so it probably depends on the cell's size too.", "r²SCAN+rVV10": 10.99, "HSE06+rVV10": 11.23, "rev-vdW-DF2": 10.83, "RPBE": 9.85}, {"member": "one Se vacancy in the upper face", "note": "In r²SCAN+rVV10 a minimum with an atom of the sheet out of its place lies 1.25 eV deeper.", "r²SCAN+rVV10": 6.42, "HSE06+rVV10": 6.5, "rev-vdW-DF2": 6.49, "RPBE": 5.34}, {"member": "two Se vacancies, one in each face and as close as they can be", "note": "In r²SCAN+rVV10 a minimum with an atom of the sheet out of its place lies 1.44 eV deeper. The finer k-mesh moved r²SCAN+rVV10's binding energy from 6.69 to 6.97 eV, so it probably depends on the cell's size too.", "r²SCAN+rVV10": 6.97, "HSE06+rVV10": 6.87, "rev-vdW-DF2": 7.26, "RPBE": 6.16}], "agreement": {"margin": 0.1, "all methods": {"on_each_member's_sign": {"agree": 4, "disagree": 0}, "on_each_pair's_order": {"agree": 5, "disagree": 1}}, "HSE06+rVV10 against r²SCAN+rVV10": {"on_each_member's_sign": {"agree": 4, "disagree": 0}, "on_each_pair's_order": {"agree": 6, "disagree": 0}, "mean_difference": 0.035, "mean_absolute_difference_as_percent_of_the_mean_size": 1.6, "mean_absolute_difference_in_changes_between_members_as_percent_of_their_mean_size": 7.5}, "rev-vdW-DF2 against r²SCAN+rVV10": {"on_each_member's_sign": {"agree": 4, "disagree": 0}, "on_each_pair's_order": {"agree": 5, "disagree": 0, "too_close_to_tell": 1}, "mean_difference": 0.168, "mean_absolute_difference_as_percent_of_the_mean_size": 3.3, "mean_absolute_difference_in_changes_between_members_as_percent_of_their_mean_size": 13.4}, "RPBE against r²SCAN+rVV10": {"on_each_member's_sign": {"agree": 4, "disagree": 0}, "on_each_pair's_order": {"agree": 5, "disagree": 1}, "mean_difference": -0.865, "mean_absolute_difference_as_percent_of_the_mean_size": 11.4, "mean_absolute_difference_in_changes_between_members_as_percent_of_their_mean_size": 15.3}}}]}